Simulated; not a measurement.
{"material": "P2₁3 PtAl(110) on Pnma TlF₃(101)", "family": "metals on semiconductors and insulators", "design": {"substrate": "TlF3", "film": "PtAl", "fit": 1}, "method": "One abrupt interface between two stoichiometric slabs in vacuum, at 0 K, with the film strained to the substrate. Indices are on the axes of each space group's standard setting. Each crystal was relaxed beforehand in r²SCAN+rVV10 in VASP. The learned potential PET-MAD ranked its faces and endings, and with D3 chose the arrangement, and but for magnetic metals and some other magnets set the film's thinning and inner displacements and each slab's far face, which DFT holds as they are. r²SCAN+rVV10 in our DFT code (PAW, 480 eV, dipole correction) relaxed up to 6 Å on each side of the interface, and the same atoms of each slab alone, for up to three pairs of endings. The values are those of the pair with the highest work of separation less the cost of its two cuts, which is the potential's less what the bare slabs gain in DFT. Band edges are those of the unstrained bulk crystals in HSE06, plus any spin–orbit shift from r²SCAN in VASP, lined up by the atoms' potentials in each slab's middle, and followed to the interface along any field there.", "check_against_measurements": {"summary": "The barriers were compared with published measurements on 249 pairs, whatever face was measured and with a pair's two barriers related by its measured gap, and were 0.45 eV off for electrons and 0.53 for holes (root mean square), with the largest misses on wide gaps. Their differences between two substrates under one metal beat predicting none, though for electrons only narrowly without the gaps of over 5 eV, but those between two metals on one substrate didn't: they were 0.44 eV off against 0.38, though 70% of those measured at 0.2 eV or more had the right sign. The works were compared with those of 62 pairs, mostly from liquid drops on ceramics or glass and then raised by 28% (the median by which the solid metals' calculated surface energies exceed their liquids' measured surface tensions), and were 0.76 J/m² too high on average, most of all on nitrides, SiC and diamond, and their differences were worse than predicting none (1.04 against 0.54 J/m²). The dipole is unchecked. Where two metals' barriers were calculated to differ by 0.65 eV or more, the measured difference was typically a third of that, so a ranking of metals is the calculation's, and may not hold in real contacts. The 25 electron barriers that were calculated at 0.6 eV or less, with 1.5 eV or more for holes, were 0.5 eV too low on average. About a fifth of the library was added after this comparison: most of its magnets, ordered alloys and semimetals, every crystal of over 24 atoms, and those with Pr, Nd or a noble gas. Eleven electron barriers with those metals, seven of them Cr's, were then 0.77 eV off, or 0.43 without Cr on BN, which was 2.2 eV too low. Three more were stopped unfinished.", "properties": {"electron barrier": {"bar": "missed, with an error in a change of substrate of 0.63 eV, against a bar of 0.40 and 1.31 for predicting no change", "least_change_taken_as_resolved": "0.65 eV"}, "hole barrier": {"bar": "missed, with an error in a change of substrate of 0.80 eV, against a bar of 0.40 and 1.71 for predicting no change", "least_change_taken_as_resolved": "0.8 eV"}}, "failed": {"a barrier's change between two metals on one substrate": "an error of 0.44 eV, against a bar of 0.40 and 0.38 for predicting no change", "work of separation": "an error in a change of 1.04 J/m², against a bar of 0.45 and 0.54 for predicting no change"}}, "known_limit": "Against measurements of liquid metals on crystals with a gap, this method's works of separation did worse than predicting no change. They are those of ideal, clean faces, and can be many times the measured ones, above all on diamond, SiC and nitrides.", "warnings": ["Nothing tests how far the two crystals would react in time, or whether this interface could be grown. Other faces, endings or oxygen contents can give very different values."], "caution": "Some of these results are doubtful; see the notes after them.", "substrate": {"formula": "TlF3", "space_group": "Pnma", "lattice_lengths_A": [5.979, 6.957, 4.694], "face": "(101)", "cells_in_the_ending": 1, "outer_planes_before_relaxing": "F, F₃ at 1.0 Å, Tl at 1.5 Å, TlF₂ at 2.0 Å (the cut goes through a plane of F₂, and leaves it partly filled, with F)", "on_the_relaxed_bare_face": "each element's outermost atom lies at a depth of 0.0 Å for F and 1.4 Å for Tl", "hse06_gap_eV": 3.24, "r2scan_rvv10_gap_without_spin_orbit_coupling_eV": 1.88, "spin_orbit_coupling_included": true, "bare_ionisation_energy_eV": 10.88, "bare_electron_affinity_eV": 7.64}, "film": {"formula": "PtAl", "space_group": "P2_13", "lattice_lengths_A": [4.869, 4.869, 4.869], "face": "(110)", "cells_in_the_ending": 1, "outer_planes_before_relaxing": "Pt, PtAl at 0.7 Å, Al at 1.3 Å, Al at 1.7 Å", "on_the_relaxed_bare_face": "each element's outermost atom lies at a depth of 0.0 Å for Pt and 0.4 Å for Al", "note": "The lattice lengths are the unstrained crystal's, and the bare levels the strained film's.", "bare_work_function_eV": 4.87}, "fit": "3 cells of PtAl(110) on 2 of TlF₃(101), with [1-10] along [010], in 105.8 Å² and 256 atoms; the film is strained by +4.1% and +1.0% in the plane and −1.9% along its normal", "values": {"electron_barrier_eV": -0.82, "hole_barrier_eV": 4.06, "work_of_separation_J_per_m2": 3.29, "shortest_distance_across_A": 1.67, "interface_dipole_eV": -1.95}, "standard_errors": {"electron_barrier_eV": 0.82, "hole_barrier_eV": 0.82, "interface_dipole_eV": 0.82}, "definitions": {"electron_barrier_eV": "The substrate's conduction edge less the Fermi level.", "hole_barrier_eV": "The Fermi level less the substrate's valence edge.", "work_of_separation_J_per_m2": "The energy to part the interface into two relaxed slabs, with the film still strained.", "shortest_distance_across_A": "The shortest distance between an atom of the substrate and one of the film.", "interface_dipole_eV": "How far joining raises the film's levels against the substrate's, from where a common vacuum level puts them.", "standard_errors": "Rough allowances for tied endings, a field in a slab, charge in r²SCAN's bands or a semimetal's gap on the k-mesh. They aren't statistical, and leave out the method's own error."}, "search": ["the learned potential PET-MAD, with D3's dispersion, relaxed 48 placings of 3 pairs of endings, and has a work of separation of 3.36 J/m² for this one", "TlF₃ ends, before relaxing and in one cell of its face, in F, F₃ at 1.0 Å, Tl at 1.5 Å, TlF₂ at 2.0 Å (the cut goes through a plane of F₂, and leaves it partly filled, with F)", "PtAl ends, before relaxing and in one cell of its face, in Pt, PtAl at 0.7 Å, Al at 1.3 Å, Al at 1.7 Å", "PtAl is chiral, and the search may have laid it in either hand"], "other_endings": ["in the same DFT with PtAl ending in PtAl, Pt at 0.7 Å, Pt at 1.1 Å, PtAl at 1.7 Å, which ranks 0.63 J/m² behind: electron barrier −0.67 eV, hole barrier 3.91 eV, dipole −2.07 eV and work of separation 2.77 J/m², with a bare work function of 4.89 eV for PtAl and Al–F nearest across (its joined cell's furthest atom, of F, moved 2.49 Å; less sure, for charge in r²SCAN's own bands, a negative barrier, a rearranged joined cell and the start of a reaction or of mixing)"], "bonding": "shortest distance across 1.67 Å (Al–F, the film's atom first); contacts within 1.17 times their covalent radii and 0.7 Å of both atoms' shortest: Al–F 10.4 per nm² at 1.67–1.83 Å, Pt–F 3.8 per nm² at 2.08–2.22 Å, Pt–Tl 1.9 per nm² at 2.78–2.84 Å", "structure": {"cell_A": [[6.957, 0.0, 0.0], [0.0, 15.203, 0.0], [0.0, 0.0, 46.08]], "symbols": "F F F F Tl Tl F F F F Tl Tl F F F F F F F F Tl Tl F F F F Tl Tl F F F F F F F F Tl Tl F F F F Tl Tl F F F F F F F F Tl Tl F F F F Tl Tl F F F F F F F F Tl Tl F F F F Tl Tl F F F F F F F F Tl Tl F F F F Tl Tl F F F F F F F F Tl Tl F F F F Tl Tl F F F F F F F F Tl Tl F F F F Tl Tl F F F F F F F F Tl Tl F F F F Tl Tl F F F F F F F F Tl Tl F F F F Tl Tl F F F F Pt Pt Al Al Al Pt Al Pt Pt Pt Al Al Al Pt Al Pt Pt Pt Al Al Al Pt Al Pt Pt Pt Al Al Al Pt Al Pt Pt Pt Al Al Al Pt Al Pt Pt Pt Al Al Al Pt Al Pt Pt Pt Al Al Al Pt Al Pt Pt Pt Al Al Al Pt Al Pt Pt Pt Al Al Al Pt Al Pt Pt Pt Al Al Al Pt Al Pt Pt Pt Al Al Al Pt Al Pt Pt Pt Al Al Al Pt Al Pt", "substrate_atoms": 160, "positions_from_the_learned_potential_A": [[1.74, 5.57, 6.9], [1.74, 1.9, 7.41], [3.82, 7.7, 7.63], [6.64, 7.69, 7.63], [1.74, 3.79, 8.27], [1.75, 7.29, 8.31], [3.98, 2.93, 8.6], [6.46, 2.92, 8.6], [3.16, 5.34, 8.98], [0.32, 5.33, 8.97], [5.23, 0.92, 9.09], [5.22, 4.47, 9.57], [2.99, 0.59, 9.99], [0.49, 0.59, 9.99], [5.22, 6.55, 10.13], [1.74, 3.13, 10.37], [5.21, 2.05, 10.92], [1.73, 6.14, 11.32], [3.94, 4.55, 11.43], [6.49, 4.55, 11.43], [1.74, 0.61, 11.88], [1.74, 4.16, 12.26], [3.95, 7.5, 12.49], [6.48, 7.5, 12.49], [3.02, 2.31, 12.6], [0.46, 2.31, 12.6], [5.22, 5.63, 12.87], [5.22, 1.59, 13.19], [3.02, 5.24, 13.72], [0.46, 5.24, 13.72], [5.22, 3.65, 13.84], [1.74, 0.14, 14.06], [5.22, 6.75, 14.73], [1.74, 3.24, 14.95], [3.94, 1.66, 15.07], [6.5, 1.66, 15.07], [1.74, 5.31, 15.6], [1.74, 1.26, 15.92], [3.94, 4.58, 16.19], [6.5, 4.58, 16.19], [3.02, 7.01, 16.29], [0.46, 7.01, 16.29], [5.22, 2.73, 16.57], [5.22, 6.29, 16.88], [3.02, 2.34, 17.41], [0.46, 2.34, 17.41], [5.22, 0.75, 17.53], [1.74, 4.84, 17.76], [5.22, 3.86, 18.42], [1.74, 0.34, 18.64], [3.94, 6.36, 18.76], [6.5, 6.36, 18.76], [1.74, 2.41, 19.29], [1.74, 5.96, 19.61], [3.9, 1.81, 20.07], [6.46, 1.69, 19.95], [2.96, 4.14, 20.27], [0.52, 4.08, 20.19], [5.23, 7.48, 20.16], [5.22, 3.48, 20.57], [3.13, 6.85, 21.15], [0.53, 7.05, 21.15], [5.37, 5.52, 21.21], [1.52, 1.7, 21.45], [5.22, 0.52, 22.28], [1.39, 5.41, 22.84], [3.9, 3.68, 22.67], [6.44, 3.17, 22.44], [1.95, 7.6, 22.82], [1.79, 3.38, 22.76], [3.4, 6.96, 24.25], [0.44, 7.75, 24.42], [2.83, 1.56, 23.65], [0.78, 2.98, 24.61], [5.66, 5.6, 23.7], [5.31, 1.78, 24.33], [3.88, 5.17, 26.25], [1.39, 5.36, 25.69], [5.94, 3.87, 26.33], [6.03, 6.26, 26.85], [1.74, 13.17, 6.9], [1.74, 9.5, 7.41], [3.82, 0.1, 7.63], [6.64, 0.09, 7.63], [1.74, 11.39, 8.27], [1.75, 14.9, 8.31], [3.98, 10.53, 8.6], [6.46, 10.52, 8.6], [3.16, 12.95, 8.98], [0.32, 12.94, 8.97], [5.23, 8.52, 9.09], [5.22, 12.07, 9.57], [2.99, 8.19, 9.99], [0.49, 8.19, 9.99], [5.22, 14.15, 10.13], [1.74, 10.73, 10.37], [5.21, 9.65, 10.92], [1.73, 13.74, 11.32], [3.94, 12.15, 11.43], [6.49, 12.15, 11.43], [1.74, 8.21, 11.88], [1.74, 11.76, 12.26], [3.95, 15.1, 12.49], [6.48, 15.1, 12.49], [3.02, 9.91, 12.6], [0.46, 9.91, 12.6], [5.22, 13.23, 12.87], [5.22, 9.19, 13.19], [3.02, 12.84, 13.72], [0.46, 12.84, 13.72], [5.22, 11.25, 13.84], [1.74, 7.74, 14.06], [5.22, 14.36, 14.73], [1.74, 10.84, 14.95], [3.94, 9.26, 15.07], [6.5, 9.26, 15.07], [1.74, 12.91, 15.6], [1.74, 8.86, 15.92], [3.94, 12.18, 16.19], [6.5, 12.18, 16.19], [3.02, 14.61, 16.29], [0.46, 14.61, 16.29], [5.22, 10.33, 16.57], [5.22, 13.89, 16.88], [3.02, 9.94, 17.41], [0.46, 9.94, 17.41], [5.22, 8.35, 17.53], [1.74, 12.44, 17.76], [5.22, 11.46, 18.42], [1.74, 7.94, 18.64], [3.94, 13.96, 18.76], [6.5, 13.96, 18.76], [1.74, 10.01, 19.29], [1.74, 13.57, 19.61], [3.92, 9.25, 20.03], [6.54, 9.29, 20.03], [2.97, 11.69, 20.19], [0.48, 11.69, 20.11], [5.19, 15.11, 20.18], [5.24, 11.03, 20.55], [2.98, 14.83, 20.98], [0.48, 14.25, 21.36], [5.13, 13.09, 21.14], [1.84, 9.52, 21.65], [5.23, 8.07, 22.27], [2.89, 13.1, 22.62], [4.23, 10.72, 22.5], [6.87, 11.09, 22.74], [1.85, 14.99, 22.92], [2.0, 11.25, 23.17], [2.91, 15.01, 25.44], [0.32, 0.29, 24.24], [2.53, 9.39, 24.15], [0.6, 10.58, 25.33], [5.49, 13.23, 23.67], [5.14, 9.25, 24.28], [3.57, 11.69, 24.83], [1.18, 13.0, 24.52], [5.92, 11.59, 26.92], [5.07, 13.92, 26.37], [6.75, 5.7, 39.18], [4.15, 4.73, 38.64], [6.26, 3.22, 38.81], [3.45, 7.3, 38.25], [1.73, 4.75, 37.92], [1.1, 7.37, 37.25], [5.82, 5.76, 36.99], [5.19, 3.15, 36.42], [3.42, 5.75, 36.07], [0.63, 4.77, 35.47], [2.78, 3.23, 35.5], [0.02, 7.29, 34.83], [5.17, 4.76, 34.38], [4.52, 7.28, 33.78], [2.37, 5.74, 33.75], [1.7, 3.19, 33.13], [6.93, 5.72, 32.72], [4.1, 4.76, 32.06], [6.26, 3.18, 32.1], [3.46, 7.29, 31.43], [1.72, 4.75, 31.08], [1.05, 7.28, 30.43], [5.83, 5.74, 30.35], [5.22, 3.26, 29.67], [3.44, 5.69, 29.32], [0.69, 4.73, 28.84], [2.8, 3.1, 28.75], [6.88, 7.33, 28.07], [5.17, 4.83, 27.52], [4.33, 8.24, 26.81], [2.38, 5.75, 27.03], [1.77, 2.93, 26.57], [6.75, 0.63, 39.18], [4.15, 14.86, 38.64], [6.26, 13.36, 38.81], [3.45, 2.23, 38.25], [1.73, 14.89, 37.92], [1.1, 2.3, 37.25], [5.82, 0.69, 36.99], [5.19, 13.29, 36.42], [3.42, 0.68, 36.07], [0.63, 14.91, 35.47], [2.78, 13.36, 35.5], [0.02, 2.22, 34.83], [5.17, 14.89, 34.38], [4.52, 2.21, 33.78], [2.37, 0.67, 33.75], [1.7, 13.33, 33.13], [6.93, 0.65, 32.72], [4.1, 14.9, 32.06], [6.26, 13.32, 32.1], [3.49, 2.22, 31.41], [1.73, 14.89, 31.05], [1.09, 2.17, 30.46], [5.85, 0.7, 30.39], [5.19, 13.36, 29.76], [3.52, 0.53, 29.3], [0.69, 15.06, 28.73], [2.71, 13.31, 28.69], [0.02, 2.21, 28.05], [5.42, 14.97, 27.64], [4.54, 1.97, 27.11], [2.38, 0.64, 26.85], [1.24, 13.57, 26.6], [6.75, 10.77, 39.18], [4.15, 9.79, 38.64], [6.26, 8.29, 38.81], [3.45, 12.37, 38.25], [1.73, 9.82, 37.92], [1.1, 12.44, 37.25], [5.82, 10.83, 36.99], [5.19, 8.22, 36.42], [3.42, 10.82, 36.07], [0.63, 9.84, 35.47], [2.78, 8.29, 35.5], [0.02, 12.36, 34.83], [5.17, 9.82, 34.38], [4.52, 12.35, 33.78], [2.37, 10.8, 33.75], [1.7, 8.26, 33.13], [6.93, 10.79, 32.72], [4.1, 9.83, 32.06], [6.26, 8.25, 32.1], [3.45, 12.4, 31.47], [1.7, 9.81, 31.07], [1.04, 12.37, 30.47], [5.79, 10.85, 30.42], [5.12, 8.21, 29.68], [3.38, 10.87, 29.46], [0.5, 9.76, 28.83], [2.71, 8.24, 28.67], [6.94, 12.4, 28.2], [5.12, 10.18, 27.74], [3.36, 11.75, 26.92], [1.58, 10.35, 26.69], [1.54, 8.0, 26.43]], "relaxed_positions_A": [[1.74, 5.57, 6.9], [1.74, 1.9, 7.41], [3.82, 7.7, 7.63], [6.64, 7.69, 7.63], [1.74, 3.79, 8.27], [1.75, 7.29, 8.31], [3.98, 2.93, 8.6], [6.46, 2.92, 8.6], [3.16, 5.34, 8.98], [0.32, 5.33, 8.97], [5.23, 0.92, 9.09], [5.22, 4.47, 9.57], [2.99, 0.59, 9.99], [0.49, 0.59, 9.99], [5.22, 6.55, 10.13], [1.74, 3.13, 10.37], [5.21, 2.05, 10.92], [1.73, 6.14, 11.32], [3.94, 4.55, 11.43], [6.49, 4.55, 11.43], [1.74, 0.61, 11.88], [1.74, 4.16, 12.26], [3.95, 7.5, 12.49], [6.48, 7.5, 12.49], [3.02, 2.31, 12.6], [0.46, 2.31, 12.6], [5.22, 5.63, 12.87], [5.22, 1.59, 13.19], [3.02, 5.24, 13.72], [0.46, 5.24, 13.72], [5.22, 3.65, 13.84], [1.74, 0.14, 14.06], [5.22, 6.75, 14.73], [1.74, 3.24, 14.95], [3.94, 1.66, 15.07], [6.5, 1.66, 15.07], [1.74, 5.31, 15.6], [1.74, 1.26, 15.92], [3.94, 4.58, 16.19], [6.5, 4.58, 16.19], [3.02, 7.01, 16.29], [0.46, 7.01, 16.29], [5.22, 2.73, 16.57], [5.22, 6.29, 16.88], [3.02, 2.34, 17.41], [0.46, 2.34, 17.41], [5.22, 0.75, 17.53], [1.74, 4.84, 17.76], [5.22, 3.86, 18.42], [1.74, 0.34, 18.64], [3.94, 6.36, 18.76], [6.5, 6.36, 18.76], [1.74, 2.41, 19.29], [1.74, 5.96, 19.61], [3.91, 1.81, 20.04], [6.48, 1.69, 19.94], [2.97, 4.15, 20.24], [0.52, 4.11, 20.25], [5.23, 7.5, 20.18], [5.21, 3.49, 20.6], [3.12, 6.83, 21.19], [0.52, 7.17, 21.07], [5.4, 5.53, 21.22], [1.55, 1.75, 21.47], [5.11, 0.6, 22.36], [1.2, 5.48, 22.9], [3.83, 3.82, 22.68], [6.36, 3.16, 22.53], [1.86, 7.66, 22.76], [1.7, 3.44, 22.79], [3.16, 6.93, 24.32], [0.33, 7.75, 24.4], [2.83, 1.66, 23.67], [0.73, 2.91, 24.68], [5.47, 5.68, 23.77], [5.3, 1.82, 24.4], [3.89, 5.12, 26.36], [1.47, 5.15, 25.74], [6.04, 4.06, 26.36], [5.79, 6.62, 26.99], [1.74, 13.17, 6.9], [1.74, 9.5, 7.41], [3.82, 0.1, 7.63], [6.64, 0.09, 7.63], [1.74, 11.39, 8.27], [1.75, 14.9, 8.31], [3.98, 10.53, 8.6], [6.46, 10.52, 8.6], [3.16, 12.95, 8.98], [0.32, 12.94, 8.97], [5.23, 8.52, 9.09], [5.22, 12.07, 9.57], [2.99, 8.19, 9.99], [0.49, 8.19, 9.99], [5.22, 14.15, 10.13], [1.74, 10.73, 10.37], [5.21, 9.65, 10.92], [1.73, 13.74, 11.32], [3.94, 12.15, 11.43], [6.49, 12.15, 11.43], [1.74, 8.21, 11.88], [1.74, 11.76, 12.26], [3.95, 15.1, 12.49], [6.48, 15.1, 12.49], [3.02, 9.91, 12.6], [0.46, 9.91, 12.6], [5.22, 13.23, 12.87], [5.22, 9.19, 13.19], [3.02, 12.84, 13.72], [0.46, 12.84, 13.72], [5.22, 11.25, 13.84], [1.74, 7.74, 14.06], [5.22, 14.36, 14.73], [1.74, 10.84, 14.95], [3.94, 9.26, 15.07], [6.5, 9.26, 15.07], [1.74, 12.91, 15.6], [1.74, 8.86, 15.92], [3.94, 12.18, 16.19], [6.5, 12.18, 16.19], [3.02, 14.61, 16.29], [0.46, 14.61, 16.29], [5.22, 10.33, 16.57], [5.22, 13.89, 16.88], [3.02, 9.94, 17.41], [0.46, 9.94, 17.41], [5.22, 8.35, 17.53], [1.74, 12.44, 17.76], [5.22, 11.46, 18.42], [1.74, 7.94, 18.64], [3.94, 13.96, 18.76], [6.5, 13.96, 18.76], [1.74, 10.01, 19.29], [1.74, 13.57, 19.61], [3.89, 9.26, 20.0], [6.5, 9.35, 19.98], [2.97, 11.71, 20.13], [0.48, 11.72, 20.22], [5.2, 15.11, 20.22], [5.21, 11.06, 20.56], [3.0, 14.84, 20.98], [0.45, 14.34, 21.35], [5.13, 13.11, 21.18], [1.74, 9.59, 21.6], [5.23, 8.13, 22.3], [2.76, 13.12, 22.64], [4.1, 10.78, 22.46], [6.71, 10.94, 22.86], [1.86, 15.08, 22.9], [1.88, 11.26, 23.21], [2.84, 15.08, 25.42], [0.26, 0.29, 24.22], [2.46, 9.36, 24.1], [0.61, 10.46, 25.5], [5.43, 13.33, 23.73], [5.21, 9.44, 24.24], [3.47, 11.74, 24.85], [1.04, 12.93, 24.55], [5.99, 11.71, 27.05], [5.12, 14.04, 26.37], [6.86, 5.66, 39.26], [4.26, 4.69, 38.71], [6.37, 3.18, 38.88], [3.56, 7.26, 38.33], [1.84, 4.72, 38.0], [1.21, 7.33, 37.32], [5.93, 5.72, 37.06], [5.3, 3.12, 36.49], [3.53, 5.71, 36.14], [0.74, 4.73, 35.54], [2.89, 3.19, 35.57], [0.12, 7.25, 34.9], [5.27, 4.72, 34.45], [4.63, 7.25, 33.85], [2.48, 5.7, 33.82], [1.81, 3.16, 33.2], [7.04, 5.68, 32.79], [4.21, 4.72, 32.13], [6.37, 3.15, 32.17], [3.53, 7.24, 31.51], [1.81, 4.7, 31.14], [1.14, 7.23, 30.51], [5.88, 5.72, 30.43], [5.24, 3.2, 29.74], [3.52, 5.63, 29.41], [0.65, 4.67, 28.92], [2.83, 3.05, 28.78], [7.05, 7.23, 28.15], [5.26, 4.99, 27.56], [3.97, 8.82, 26.64], [2.37, 5.54, 27.17], [1.8, 2.88, 26.56], [6.86, 0.6, 39.26], [4.26, 14.82, 38.71], [6.37, 13.32, 38.88], [3.56, 2.19, 38.33], [1.84, 14.85, 38.0], [1.21, 2.26, 37.32], [5.93, 0.66, 37.06], [5.3, 13.25, 36.49], [3.53, 0.65, 36.14], [0.74, 14.87, 35.54], [2.89, 13.32, 35.57], [0.12, 2.18, 34.9], [5.27, 14.85, 34.45], [4.63, 2.18, 33.85], [2.48, 0.63, 33.82], [1.81, 13.29, 33.2], [7.04, 0.62, 32.79], [4.21, 14.86, 32.13], [6.37, 13.28, 32.17], [3.57, 2.19, 31.48], [1.81, 14.85, 31.09], [1.15, 2.15, 30.5], [5.93, 0.66, 30.46], [5.29, 13.35, 29.83], [3.57, 0.5, 29.37], [0.72, 14.98, 28.75], [2.86, 13.23, 28.74], [0.05, 2.17, 28.09], [5.44, 15.0, 27.71], [4.58, 2.01, 27.14], [2.43, 0.6, 26.95], [1.54, 13.43, 26.65], [6.86, 10.73, 39.26], [4.26, 9.76, 38.71], [6.37, 8.25, 38.88], [3.56, 12.33, 38.33], [1.84, 9.78, 38.0], [1.21, 12.4, 37.32], [5.93, 10.79, 37.06], [5.3, 8.18, 36.49], [3.53, 10.78, 36.14], [0.74, 9.8, 35.54], [2.89, 8.26, 35.57], [0.12, 12.32, 34.9], [5.27, 9.79, 34.45], [4.63, 12.31, 33.85], [2.48, 10.77, 33.82], [1.81, 8.22, 33.2], [7.04, 10.75, 32.79], [4.21, 9.79, 32.13], [6.37, 8.21, 32.17], [3.55, 12.36, 31.51], [1.84, 9.78, 31.15], [1.15, 12.33, 30.54], [5.86, 10.85, 30.51], [5.18, 8.16, 29.79], [3.52, 10.81, 29.49], [0.57, 9.64, 28.98], [2.82, 8.01, 28.64], [7.13, 12.38, 28.26], [5.4, 10.18, 27.85], [3.38, 11.5, 26.91], [1.62, 9.96, 26.76], [1.55, 7.61, 26.24]], "largest_force_eV_per_A": 0.068}, "notes_on_the_results": {"warnings": ["TlF₃'s bare levels, and so the dipole, are those of its partly filled plane, and may be far from a real surface's. So may the line-up, where the crystals hardly bond.", "The Fermi level has reached r²SCAN's own conduction band, whose carriers hold it back, so the barriers are less sure. The edges are read just behind the relaxed atoms.", "A negative barrier's size isn't reliable, since the edges were corrected after the charge had settled, and the k-mesh misses the band's extremum. It means that there is little or no barrier, and that the other is about the gap.", "The joined cell has rearranged, moving an atom of F in TlF₃ by 2.7 Å and an atom of Pt in PtAl by 1.8 Å, and another search could end elsewhere.", "The crystals have begun to react or mix, and the values include that. These atoms have lost at least half of their shortest bonds to their own crystal, and are bonded to the other: 6 F of TlF₃ (from Tl to Al).", "The calculated cell of TlF₃ differs in shape from its measured one by over 5%, so the fit and the strains may not be the real crystal's."]}, "run_times": ["structure search with the learned potential PET-MAD and D3 (256 atoms): 1,035 s on 16 vCPUs (Intel Xeon).", "r²SCAN+rVV10 potentials and edges of a bulk crystal in our DFT code (16 atoms): 5 s on 16 vCPUs (AMD EPYC).", "HSE06 band edges of a bulk crystal in our DFT code (16 atoms): 10 s on 16 vCPUs (AMD EPYC).", "r²SCAN+rVV10 relaxation of a slab in our DFT code, 5 runs (96 to 256 atoms): 165 to 1,598 s each on 16 vCPUs (Intel Xeon).", "r²SCAN+rVV10 single point of a slab in our DFT code, 2 runs (256 atoms): 464 to 473 s each on 60 vCPUs (AMD EPYC, Intel Xeon).", "r²SCAN+rVV10 single point of a slab in our DFT code, 3 runs (96 to 160 atoms): 140 to 187 s each on 16 vCPUs (Intel Xeon)."]}